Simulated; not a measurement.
{"title": "Infrared bands before and after a step. Co-reactant's ligand exchange, on α-cristobalite SiO₂(101) with 4.9 single silanols per nm²: first HfCl₄ binds at O–H and loses Cl as HCl; and in this step MeNH₂ replaces the grafted group's Cl with NHMe, releasing HCl", "sort": "co-reactant's ligand exchange", "process": "Steps of this sort occur in a co-reactant's half-cycle of atomic layer deposition. These molecules and this surface are one of many combinations that were calculated for comparison, and need not be a working process.", "equation": "O–HfCl₃* + MeNH₂ → O–HfCl₂(NHMe)* + HCl", "notation": "A star marks what is bound to the surface. The atoms before a grafted atom count the surface's hydrogens that its ligands have taken, and it may be bonded to more.", "surface": "α-cristobalite SiO₂(101) with 4.9 single silanols per nm², carrying the product of O–H* + HfCl₄ → O–HfCl₃* + HCl. Its Hf atom is bonded to one O and one OH of the face's own", "molecules": ["HfCl₄, hafnium tetrachloride", "MeNH₂, methylamine", "HCl, hydrogen chloride"], "series": [{"series": "on α-cristobalite SiO₂(101) with 4.9 single silanols per nm²: first MCl₄ binds at O–H and loses Cl as HCl; and in this step MeNH₂ replaces the grafted group's Cl with NHMe, releasing HCl", "what_changes": "the central atom M", "here": "Hf"}, {"series": "on α-cristobalite SiO₂(101) with 4.9 single silanols per nm²: first HfL₄ binds at O–H and loses L as HL; and in this step MeNH₂ replaces the grafted group's L with NHMe, releasing HL", "what_changes": "the ligand L", "here": "Cl"}, {"series": "on α-cristobalite SiO₂(101) with 4.9 single silanols per nm²: first HfCl₄ binds at O–H and loses Cl as HCl; and in this step HY replaces the grafted group's Cl with Y, releasing HCl", "what_changes": "the molecule HY", "here": "MeNH₂"}], "method": {"structures": "The slab was cut from the bulk crystal, with two sheets of tetrahedra. Its lowest layers are held at the bulk's places, and their cut bonds are capped with H. Its top was annealed with the learned potential PET-MAD-S 1.6, and r²SCAN+rVV10 then chose among several forms. The cell has r²SCAN+rVV10's own lattice constants. A learned potential (or in a few steps a rule) proposed the step's product, and r²SCAN+rVV10 in our DFT code relaxed it and the surface before the step. Lower forms may exist. The periodic cell is 12.86 by 12.86 Å at 99°, with about 10 Å of vacuum along z. For this record each method relaxed all but the 40 held atoms again, in that same cell, by our quasi-Newton optimiser on VASP's forces, to 0.015 eV/Å unless a doubt says otherwise.", "dft": "Plane-wave PAW DFT in VASP 6.6.1, with a cutoff of 520 eV, the Γ point alone, Gaussian smearing of 0.01 eV, a dipole correction, and no spin unless a note says so. A value is r²SCAN+rVV10's unless it names another method.", "vibrations": "Each method's force constants are from central differences of its forces, at ±0.03 Å, or ±0.015 Å for an H on C, N, O, F or another H. Only the atoms whose positions are listed move: the added and the reacting groups, some other groups whose bond to H the step stretches, shortens or turns, and some of the atoms that hold them. The others are held in place, and atoms that a translation of the slab relates share their constants.", "bands": "A band gathers nearby modes with one assignment, and gives their summed intensity and their mean wavenumber, weighted by the intensities of r²SCAN+rVV10's modes. Another method's modes, and those with every moving H replaced by D, are matched by overlap, and left out where that is poor. Modes under 300 cm⁻¹ aren't given, nor the slab's own, nor most that are dark because like groups move out of phase. A band's coupling is the kinetic energy that the held neighbours would have as free masses, as a share of its own. It's stated from 4%, where the band is less sure, and the band is left out from 8%, or from 30% for a ligand's own motion. Some that are given still lie among the slab's own phonons, and would mix with them.", "assignments": "Our code makes the assignments, by each bond's share of the potential energy and the bends' kinetic energies. Shares are rough for bends, and for bonds in a ring or a bridge, so a name with a share under half is unsure too. “On” lists a group's bonded neighbours, and a dash says nothing of a bond's order. Symmetric and antisymmetric compare a bridge's bonds to like atoms, and otherwise the like bonds of the atom that is named first. A skeletal bend changes the directions of the named atom's bonds to heavy atoms. Its share is scaled down above 1100 cm⁻¹, where such motion is mostly recoil. A group is called hydrogen-bonded if its H points towards a C, N, O or F within 2.2 Å, and weakly so within 2.6 Å. Those limits are 2.3 and 2.9 Å for a heavier chalcogen or halogen, and 1.8 and 2.05 Å for a hydride. A force constant is the Cartesian one between the bond's two atoms, along the bond, and not a valence one.", "intensities": "An intensity is the usual double-harmonic one, per mole of cells, for only the named directions of the field. The normal one is from the slope of the whole cell's dipole, so it includes the slab's screening, and is that for a field in the vacuum. That slope is found from the forces in fields of ±0.1 V/Å in PBEsol, and otherwise from the displacements. The in-plane one sums both directions, from PBEsol's Born charges by perturbation theory, with no dipole correction. These are rough on so few k-points, and what their sum misses zero by is taken off the slab's own heavy atoms. ", "anharmonicity": "“With anharmonicity” is an estimate for stretches of H, which takes each bond as a Morse oscillator whose exponent is from DFT's forces at ±0.06 Å, with one exponent for all of a carbon's H. It's rough for hydrogen-bonded groups."}, "known_errors": ["Against 27 measured bands of groups on oxides and nitrides, mostly as powders or films, r²SCAN+rVV10's wavenumbers (with anharmonicity for stretches of H, and otherwise harmonic) are a median 1.5% off, or 27 cm⁻¹, with 11 too high. 25 are within 6%, and the worst is 9% off. Of 24 differences of 20 cm⁻¹ or more between like bands, 19 have the right sign, and their median error is 60%. 2 more measured bands couldn't be matched with a calculated one. 1 hadn't finished, and couldn't turn the verdict. That missed our marks, which were a median of 2.5%, nine in ten within 6%, four signs in five, and differences to 50%.", "Intensities weren't checked on surfaces. In 21 measured bands of 8 small gases, r²SCAN+rVV10's are a median 18% off, and lie between 0.7 and 1.6 times the measured ones, which are themselves unsure by 10 to 20%.", "The former's intensities of over 10 km/mol changed by a median of under 1% (at most 87%).", "The former's intensities of over 10 km/mol changed by a median 3% (at most 25%).", "Wavenumbers are unscaled, and are for this one structure at rest, with its periodic images moving in phase. Overtones, Fermi resonances, line widths, temperature, other conformers and sites, and coupling to groups that are held are all left out."], "before_the_step": {"moving_atoms": "HfSi₅H₄O₅Cl₃", "modes_given": "14 of 54", "bands": [{"assignment": "O–H stretch of weakly hydrogen-bonded OH on Si", "at": "O97 O106", "modes": 2, "harmonic_per_cm": {"r²SCAN+rVV10": 3780, "rev-vdW-DF2": 3644, "PBEsol": 3598}, "range_per_cm": [3776, 3783], "with_anharmonicity_per_cm": 3589, "harmonic_with_D_per_cm": 2754, "bond_Å": {"r²SCAN+rVV10": 0.963, "rev-vdW-DF2": 0.974, "PBEsol": 0.978}, "force_constant_eV_per_Å2": 49.1, "hydrogen_bond": "2.54 Å from H to Cl or O"}, {"assignment": "O–H stretch of hydrogen-bonded OH on Si", "at": "O105", "modes": 1, "harmonic_per_cm": {"r²SCAN+rVV10": 3634, "rev-vdW-DF2": 3487, "PBEsol": 3441}, "with_anharmonicity_per_cm": 3417, "harmonic_with_D_per_cm": 2647, "bond_Å": {"r²SCAN+rVV10": 0.969, "rev-vdW-DF2": 0.981, "PBEsol": 0.985}, "force_constant_eV_per_Å2": 45.3, "hydrogen_bond": "2.26 Å from H to Cl"}, {"assignment": "O–H stretch of hydrogen-bonded OH on Hf and Si", "at": "O104", "modes": 1, "harmonic_per_cm": {"r²SCAN+rVV10": 3537, "rev-vdW-DF2": 3392, "PBEsol": 3267}, "with_anharmonicity_per_cm": 3326, "harmonic_with_D_per_cm": 2576, "normal_intensity_km_per_mol": {"r²SCAN+rVV10": 0.1, "rev-vdW-DF2": 0.4, "PBEsol": 1.7}, "bond_Å": {"r²SCAN+rVV10": 0.978, "rev-vdW-DF2": 0.99, "PBEsol": 0.998}, "force_constant_eV_per_Å2": 42.9, "hydrogen_bond": "2.15 Å from H to O"}, {"assignment": "bend of OH on Hf and Si", "at": "O104", "modes": 1, "harmonic_per_cm": {"r²SCAN+rVV10": 1136, "rev-vdW-DF2": 1124, "PBEsol": 1152}, "harmonic_with_D_per_cm": 870}, {"assignment": "Si–O stretch of O on Hf and Si", "at": "O98", "share_percent": 53, "mixed_with": "Hf–O stretch of O on Hf and Si (26%)", "modes": 1, "harmonic_per_cm": {"r²SCAN+rVV10": 1031, "rev-vdW-DF2": 999, "PBEsol": 1010}, "harmonic_with_D_per_cm": 1033, "bond_Å": {"r²SCAN+rVV10": 1.62, "rev-vdW-DF2": 1.631, "PBEsol": 1.629}, "force_constant_eV_per_Å2": 23.5}, {"assignment": "Si–O stretch of OH on Si", "at": "O105 O106", "share_percent": 70, "mixed_with": "motion of the slab's own bonds (19%)", "modes": 2, "harmonic_per_cm": {"r²SCAN+rVV10": 983, "rev-vdW-DF2": 958, "PBEsol": 970}, "range_per_cm": [967, 988], "by_field_per_cm": {"normal": 973, "in_plane": 984}, "harmonic_with_D_per_cm": 959, "normal_intensity_km_per_mol": {"r²SCAN+rVV10": 18, "rev-vdW-DF2": 2.8, "PBEsol": 4.5}, "in_plane_intensity_km_per_mol": {"PBEsol": 170}, "bond_Å": {"r²SCAN+rVV10": 1.615, "rev-vdW-DF2": 1.629, "PBEsol": 1.623}, "force_constant_eV_per_Å2": 28.7}, {"assignment": "Si–O stretch of OH on Si", "at": "O97", "share_percent": 72, "mixed_with": "motion of the slab's own bonds (20%)", "modes": 1, "harmonic_per_cm": {"r²SCAN+rVV10": 930, "rev-vdW-DF2": 903, "PBEsol": 911}, "harmonic_with_D_per_cm": 908, "bond_Å": {"r²SCAN+rVV10": 1.634, "rev-vdW-DF2": 1.647, "PBEsol": 1.643}, "force_constant_eV_per_Å2": 25.3}, {"assignment": "bend of OH on Si", "at": "O105", "share_percent": 57, "mixed_with": "Si–O stretch of OH on Si (27%)", "modes": 1, "harmonic_per_cm": {"r²SCAN+rVV10": 912, "rev-vdW-DF2": 895, "PBEsol": 906}}, {"assignment": "bend of OH on Si", "at": "O97 O106", "share_percent": 65, "mixed_with": "motion of the slab's own bonds (16%); Si–O stretch of OH on Si (16%)", "coupling_percent": 5, "modes": 2, "harmonic_per_cm": {"r²SCAN+rVV10": 863, "rev-vdW-DF2": 847, "PBEsol": 847}, "range_per_cm": [858, 875], "by_field_per_cm": {"normal": 874, "in_plane": 861}, "normal_intensity_km_per_mol": {"r²SCAN+rVV10": 110, "rev-vdW-DF2": 100, "PBEsol": 110}}, {"assignment": "Si–O stretch of OH on Hf and Si", "at": "O104", "coupling_percent": 4, "modes": 1, "harmonic_per_cm": {"r²SCAN+rVV10": 829, "rev-vdW-DF2": 799, "PBEsol": 807}, "harmonic_with_D_per_cm": 809, "normal_intensity_km_per_mol": {"r²SCAN+rVV10": 30, "rev-vdW-DF2": 31, "PBEsol": 27}, "bond_Å": {"r²SCAN+rVV10": 1.675, "rev-vdW-DF2": 1.688, "PBEsol": 1.685}, "force_constant_eV_per_Å2": 18.7}, {"assignment": "torsion of OH on Si", "at": "O105", "modes": 1, "harmonic_per_cm": {"r²SCAN+rVV10": 509, "rev-vdW-DF2": 501, "PBEsol": 529}, "harmonic_with_D_per_cm": 369}], "strongest_left_out_for_their_coupling": ["torsion of OH on Si", "skeletal bend at Hf on three Cl and two O", "antisymmetric Hf–Cl stretch of Cl on Hf", "Hf–Cl stretch of Cl on Hf", "bend of OH on Hf and Si"], "agreement": "rev-vdW-DF2's wavenumbers lie a mean 2.8% below r²SCAN+rVV10's, and it agrees on the order of 17 of 17 pairs of bands 20 to 200 cm⁻¹ apart. PBEsol's wavenumbers lie a mean 2.1% below r²SCAN+rVV10's, and it agrees on the order of 17 of 17 pairs of bands 20 to 200 cm⁻¹ apart."}, "after_the_step": {"moving_atoms": "HfSi₅CH₈NO₅Cl₂", "modes_given": "28 of 69", "bands": [{"assignment": "O–H stretch of OH on Si", "at": "O106", "modes": 1, "harmonic_per_cm": {"r²SCAN+rVV10": 3828, "rev-vdW-DF2": 3696, "PBEsol": 3633}, "with_anharmonicity_per_cm": 3643, "harmonic_with_D_per_cm": 2788, "bond_Å": {"r²SCAN+rVV10": 0.961, "rev-vdW-DF2": 0.972, "PBEsol": 0.976}, "force_constant_eV_per_Å2": 50.1}, {"assignment": "O–H stretch of weakly hydrogen-bonded OH on Si", "at": "O97", "modes": 1, "harmonic_per_cm": {"r²SCAN+rVV10": 3794, "rev-vdW-DF2": 3664, "PBEsol": 3698}, "with_anharmonicity_per_cm": 3602, "harmonic_with_D_per_cm": 2764, "bond_Å": {"r²SCAN+rVV10": 0.962, "rev-vdW-DF2": 0.973, "PBEsol": 0.972}, "force_constant_eV_per_Å2": 49.4, "hydrogen_bond": "2.61 Å from H to Cl"}, {"assignment": "O–H stretch of OH on Hf and Si", "at": "O104", "modes": 1, "harmonic_per_cm": {"r²SCAN+rVV10": 3669, "rev-vdW-DF2": 3549, "PBEsol": 3513}, "with_anharmonicity_per_cm": 3476, "harmonic_with_D_per_cm": 2671, "bond_Å": {"r²SCAN+rVV10": 0.971, "rev-vdW-DF2": 0.981, "PBEsol": 0.984}, "force_constant_eV_per_Å2": 45.7}, {"assignment": "N–H stretch of NH on C and Hf", "at": "N117", "modes": 1, "harmonic_per_cm": {"r²SCAN+rVV10": 3457, "rev-vdW-DF2": 3355, "PBEsol": 3366}, "with_anharmonicity_per_cm": 3297, "harmonic_with_D_per_cm": 2524, "normal_intensity_km_per_mol": {"r²SCAN+rVV10": 4.3, "rev-vdW-DF2": 4.1, "PBEsol": 5.4}, "in_plane_intensity_km_per_mol": {"PBEsol": 15}, "bond_Å": {"r²SCAN+rVV10": 1.018, "rev-vdW-DF2": 1.027, "PBEsol": 1.029}, "force_constant_eV_per_Å2": 39.6}, {"assignment": "antisymmetric C–H stretch of CH₃ on N", "at": "C116", "modes": 1, "harmonic_per_cm": {"r²SCAN+rVV10": 3110, "rev-vdW-DF2": 3032, "PBEsol": 3043}, "with_anharmonicity_per_cm": 2983, "harmonic_with_D_per_cm": 2302, "normal_intensity_km_per_mol": {"r²SCAN+rVV10": 14, "rev-vdW-DF2": 6.7, "PBEsol": 4.4}, "in_plane_intensity_km_per_mol": {"PBEsol": 0.8}, "bond_Å": {"r²SCAN+rVV10": 1.091, "rev-vdW-DF2": 1.099, "PBEsol": 1.101}, "force_constant_eV_per_Å2": 30.2}, {"assignment": "O–H stretch of hydrogen-bonded OH on Si", "at": "O105", "modes": 1, "harmonic_per_cm": {"r²SCAN+rVV10": 3091, "rev-vdW-DF2": 2953, "PBEsol": 2745}, "with_anharmonicity_per_cm": 2780, "harmonic_with_D_per_cm": 2260, "bond_Å": {"r²SCAN+rVV10": 0.995, "rev-vdW-DF2": 1.009, "PBEsol": 1.023}, "force_constant_eV_per_Å2": 34.1, "hydrogen_bond": "1.82 Å from H to N"}, {"assignment": "antisymmetric C–H stretch of CH₃ on N", "at": "C116", "modes": 1, "harmonic_per_cm": {"r²SCAN+rVV10": 3069, "rev-vdW-DF2": 2986, "PBEsol": 2999}, "with_anharmonicity_per_cm": 2943, "harmonic_with_D_per_cm": 2275, "normal_intensity_km_per_mol": {"r²SCAN+rVV10": 0.0, "rev-vdW-DF2": 1.3, "PBEsol": 1.5}, "in_plane_intensity_km_per_mol": {"PBEsol": 18}, "bond_Å": {"r²SCAN+rVV10": 1.094, "rev-vdW-DF2": 1.103, "PBEsol": 1.105}, "force_constant_eV_per_Å2": 29.5}, {"assignment": "symmetric C–H stretch of CH₃ on N", "at": "C116", "modes": 1, "harmonic_per_cm": {"r²SCAN+rVV10": 3003, "rev-vdW-DF2": 2923, "PBEsol": 2938}, "with_anharmonicity_per_cm": 2875, "harmonic_with_D_per_cm": 2157, "normal_intensity_km_per_mol": {"r²SCAN+rVV10": 6.7, "rev-vdW-DF2": 47, "PBEsol": 0.2}, "in_plane_intensity_km_per_mol": {"PBEsol": 72}, "bond_Å": {"r²SCAN+rVV10": 1.094, "rev-vdW-DF2": 1.103, "PBEsol": 1.104}, "force_constant_eV_per_Å2": 29.4}, {"assignment": "antisymmetric deformation of CH₃ on N", "at": "C116", "modes": 2, "harmonic_per_cm": {"r²SCAN+rVV10": 1496, "rev-vdW-DF2": 1449, "PBEsol": 1426}, "harmonic_with_D_per_cm": 1075, "normal_intensity_km_per_mol": {"r²SCAN+rVV10": 6.9, "rev-vdW-DF2": 6.6, "PBEsol": 7.2}, "in_plane_intensity_km_per_mol": {"PBEsol": 17}}, {"assignment": "umbrella of CH₃ on N", "at": "C116", "modes": 1, "harmonic_per_cm": {"r²SCAN+rVV10": 1448, "rev-vdW-DF2": 1406, "PBEsol": 1385}, "normal_intensity_km_per_mol": {"r²SCAN+rVV10": 0.0, "rev-vdW-DF2": 0.1, "PBEsol": 0.3}, "in_plane_intensity_km_per_mol": {"PBEsol": 2.5}}, {"assignment": "bend of NH on C and Hf", "at": "N117", "share_percent": 61, "mixed_with": "rock of CH₃ on N (26%)", "modes": 1, "harmonic_per_cm": {"r²SCAN+rVV10": 1354, "rev-vdW-DF2": 1313, "PBEsol": 1297}, "normal_intensity_km_per_mol": {"r²SCAN+rVV10": 0.3, "rev-vdW-DF2": 0.2, "PBEsol": 0.4}}, {"assignment": "bend of OH on Si", "at": "O105", "share_percent": 47, "mixed_with": "rock of CH₃ on N (43%)", "modes": 1, "harmonic_per_cm": {"r²SCAN+rVV10": 1145, "rev-vdW-DF2": 1129, "PBEsol": 1172}}, {"assignment": "rock of CH₃ on N", "at": "C116", "share_percent": 57, "mixed_with": "bend of OH on Si (31%)", "modes": 1, "harmonic_per_cm": {"r²SCAN+rVV10": 1122, "rev-vdW-DF2": 1090, "PBEsol": 1088}}, {"assignment": "N–C stretch of CH₃ on N", "at": "C116", "share_percent": 73, "modes": 1, "harmonic_per_cm": {"r²SCAN+rVV10": 1084, "rev-vdW-DF2": 1054, "PBEsol": 1080}, "bond_Å": {"r²SCAN+rVV10": 1.47, "rev-vdW-DF2": 1.476, "PBEsol": 1.466}, "force_constant_eV_per_Å2": 19.0}, {"assignment": "rock of CH₃ on N", "at": "C116", "share_percent": 59, "mixed_with": "bend of NH on C and Hf (22%)", "modes": 1, "harmonic_per_cm": {"r²SCAN+rVV10": 1063, "rev-vdW-DF2": 1028, "PBEsol": 1003}, "harmonic_with_D_per_cm": 780}, {"assignment": "bend of OH on Hf and Si", "at": "O104", "share_percent": 38, "mixed_with": "Si–O stretch of O on Hf and Si (23%)", "modes": 2, "harmonic_per_cm": {"r²SCAN+rVV10": 1035, "rev-vdW-DF2": 1004, "PBEsol": 1000}, "range_per_cm": [1025, 1045], "by_field_per_cm": {"normal": 1044, "in_plane": 1030}}, {"assignment": "Si–O stretch of OH on Si", "at": "O97 O105 O106", "modes": 3, "harmonic_per_cm": {"r²SCAN+rVV10": 967, "rev-vdW-DF2": 935, "PBEsol": 956}, "range_per_cm": [943, 979], "harmonic_with_D_per_cm": 954, "bond_Å": {"r²SCAN+rVV10": 1.617, "rev-vdW-DF2": 1.631, "PBEsol": 1.623}, "force_constant_eV_per_Å2": 28.1}, {"assignment": "bend of OH on Si", "at": "O106", "share_percent": 71, "mixed_with": "motion of the slab's own bonds (15%)", "coupling_percent": 4, "modes": 1, "harmonic_per_cm": {"r²SCAN+rVV10": 866, "rev-vdW-DF2": 850, "PBEsol": 866}}, {"assignment": "torsion of OH on Si", "at": "O105", "modes": 1, "harmonic_per_cm": {"r²SCAN+rVV10": 854, "rev-vdW-DF2": 844, "PBEsol": 919}, "harmonic_with_D_per_cm": 617, "normal_intensity_km_per_mol": {"r²SCAN+rVV10": 1.0, "rev-vdW-DF2": 0.4, "PBEsol": 1.0}}, {"assignment": "Si–O stretch of OH on Hf and Si", "at": "O104", "modes": 1, "harmonic_per_cm": {"r²SCAN+rVV10": 836, "rev-vdW-DF2": 807, "PBEsol": 814}, "bond_Å": {"r²SCAN+rVV10": 1.672, "rev-vdW-DF2": 1.685, "PBEsol": 1.68}, "force_constant_eV_per_Å2": 19.2}, {"assignment": "bend of NH on C and Hf", "at": "N117", "share_percent": 68, "coupling_percent": 10, "modes": 1, "harmonic_per_cm": {"r²SCAN+rVV10": 551, "rev-vdW-DF2": 539}, "harmonic_with_D_per_cm": 420}, {"assignment": "Hf–N stretch of NH on C and Hf", "at": "N117", "share_percent": 74, "coupling_percent": 7, "modes": 1, "harmonic_per_cm": {"r²SCAN+rVV10": 478, "rev-vdW-DF2": 464, "PBEsol": 464}, "harmonic_with_D_per_cm": 446, "normal_intensity_km_per_mol": {"r²SCAN+rVV10": 1.1, "rev-vdW-DF2": 0.6, "PBEsol": 3.9}, "bond_Å": {"r²SCAN+rVV10": 2.05, "rev-vdW-DF2": 2.062, "PBEsol": 2.058}, "force_constant_eV_per_Å2": 15.4}, {"assignment": "Hf–Cl stretch of Cl on Hf", "at": "Cl113 Cl114", "coupling_percent": 10, "modes": 2, "harmonic_per_cm": {"r²SCAN+rVV10": 360, "rev-vdW-DF2": 353, "PBEsol": 354}, "range_per_cm": [333, 367], "by_field_per_cm": {"normal": 364, "in_plane": 358}, "harmonic_with_D_per_cm": 359, "bond_Å": {"r²SCAN+rVV10": 2.365, "rev-vdW-DF2": 2.371, "PBEsol": 2.359}, "force_constant_eV_per_Å2": 12.0}], "strongest_left_out_for_their_coupling": ["bend of OH on Si", "torsion of OH on Si", "bend of OH on Hf and Si", "Hf–O stretch of OH on Hf and Si"], "agreement": "rev-vdW-DF2's wavenumbers lie a mean 2.8% below r²SCAN+rVV10's, and it agrees on the order of 36 of 37 pairs of bands 20 to 200 cm⁻¹ apart. PBEsol's wavenumbers lie a mean 2.6% below r²SCAN+rVV10's, and it agrees on the order of 32 of 35 pairs of bands 20 to 200 cm⁻¹ apart."}, "difference_spectrum": {"about": "r²SCAN+rVV10's harmonic spectrum of the moving groups alone, after the step less before, for a field along the normal, with Gaussian lines 20 cm⁻¹ wide at half height. A band that only shifts makes a loss beside a gain, though one of the two can be too low or too weak to be listed. Gases aren't included. Nor are any groups that were held, whose intensities can change by as much or more, as an adsorbate screens or turns them.", "peaks": [{"per_cm": 3828, "mostly": "O–H stretch of OH on Si"}, {"per_cm": 3796, "mostly": "O–H stretch of weakly hydrogen-bonded OH on Si"}, {"per_cm": 3775, "mostly": "O–H stretch of weakly hydrogen-bonded OH on Si"}, {"per_cm": 3669, "mostly": "O–H stretch of OH on Hf and Si"}, {"per_cm": 3634, "mostly": "O–H stretch of hydrogen-bonded OH on Si"}, {"per_cm": 3457, "gain": 4.3, "mostly": "N–H stretch of NH on C and Hf"}, {"per_cm": 3091, "mostly": "O–H stretch of hydrogen-bonded OH on Si"}, {"per_cm": 3003, "gain": 6.7, "mostly": "symmetric C–H stretch of CH₃ on N"}, {"per_cm": 1496, "gain": 6.8, "mostly": "antisymmetric deformation of CH₃ on N"}, {"per_cm": 1136, "mostly": "bend of OH on Hf and Si"}], "held_groups": "By PBEsol's forces in fields of ±0.1 V/Å, and with each bond as a local mode, the held bonds' stretches' summed normal intensity goes from 30 to 30 km/mol for 3 O–H."}, "run_times": ["r²SCAN+rVV10 relaxation in VASP, after a rough warm-up in PBEsol, 2 runs (115 to 120 atoms): 1,047 to 1,148 s each on 32 vCPUs (AMD EPYC, Intel Xeon).", "r²SCAN+rVV10 force constants and dipole derivatives by finite differences in VASP, after a rough warm-up in PBEsol, 20 runs (115 to 120 atoms): 1,103 to 10,712 s each on 32 vCPUs (AMD EPYC, Intel Xeon).", "rev-vdW-DF2 relaxation in VASP, after a rough warm-up in PBEsol, 2 runs (115 to 120 atoms): 1,649 to 2,046 s each on 16 vCPUs (AMD EPYC, Intel Xeon).", "rev-vdW-DF2 force constants and dipole derivatives by finite differences in VASP, after a rough warm-up in PBEsol, 18 runs (115 to 120 atoms): 1,202 to 8,783 s each on 16 vCPUs (AMD EPYC, Intel Xeon).", "PBEsol relaxation in VASP, after a rough warm-up in PBEsol, 2 runs (115 to 120 atoms): 1,551 to 3,167 s each on 16 vCPUs (AMD EPYC).", "PBEsol force constants and dipole derivatives by finite differences in VASP, after a rough warm-up in PBEsol, 18 runs (115 to 120 atoms): 564 to 4,365 s each on 16 vCPUs (AMD EPYC, Intel Xeon).", "PBEsol Born charges by perturbation theory in VASP, after a rough warm-up in PBEsol, 2 runs (115 to 120 atoms): 3,418 to 13,859 s each on 16 vCPUs (AMD EPYC).", "PBEsol forces in two fields along the normal in VASP, after a rough warm-up in PBEsol, 2 runs (115 to 120 atoms): 295 to 341 s each on 16 vCPUs (AMD EPYC)."]}